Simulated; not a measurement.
{"formula": "Ti8Sn2C3N3", "space_group": "P-3m1", "property": "relaxed structure and formation energy", "method": {"name": "r²SCAN", "program": "dft", "known_error": "On alloys and other crystals with few anions or none in our tests, it missed measured formation enthalpies by 0.05 eV per atom and volumes by 1.5% on average. Its competing phases and elements may have used any of our builds. Put on one zero, their energies agreed within 0.13 meV per atom in nine of ten, but about one magnetic run in fifty ended in another state."}, "notes": ["A learned potential took the relaxation's first steps, and DFT finished it. No distortion of lower symmetry was looked for, except any that an order of spins or orbitals brings, so the crystal may be unstable against one.", "The values with spin–orbit coupling rest on a further run, with no atom moved. All the others leave it out.", "The hull is built from a list of measured and predicted phases of these elements, in the same method. Most of those were relaxed by a learned potential and then loosely by DFT, which in a few left the potential's cell as it was.", "In our tests the cohesive energies of 22 transition metals missed by 0.4 eV per atom on average, and a compound carries its elements' errors in proportion.", "The states at the Fermi level are averaged over about 0.1 eV.", "A label such as Ti1 counts that element's sites, in the structure's order.", "Our list of phases has no other structure of this formula, so none was compared."], "values": {"formation_energy_eV_per_atom": -1.227, "energy_above_hull_meV_per_atom": 39, "cohesive_energy_eV_per_atom": 6.3, "band_gap_eV": 0.0, "states_at_fermi_level_per_eV_per_atom": 0.34, "unenhanced_sommerfeld_coefficient_mJ_per_K2_per_mol_of_atoms": 0.81, "density_g_per_cm3": 5.98, "volume_Å3_per_atom": 12.12, "magnetic_order": "none", "formation_energy_with_spin_orbit_eV_per_atom": -1.227, "band_gap_with_spin_orbit_eV": 0.0, "states_at_fermi_level_with_spin_orbit_per_eV_per_atom": 0.34, "dimensions_of_bonding": 3, "is_polar": false, "nearest_neighbours_Å": {"Ti–C": 2.07, "Ti–N": 2.1, "Ti–Sn": 2.93}, "neighbours": {"Ti1": "3 C at 2.07 Å, 3 Sn at 2.94 Å and 9 Ti (3 at 2.99 and 6 at 3.08 Å)", "Ti2": "3 N at 2.10 Å, 9 Ti (3 at 2.90 and 6 at 3.08 Å) and 3 Sn at 2.93 Å", "Ti3": "6 C (3 at 2.15 and 3 at 2.23 Å) and 12 Ti (6 at 2.99 and 6 at 3.08 Å) [TiC₆ octahedron]", "Ti4": "6 N (3 at 2.13 and 3 at 2.17 Å) and 12 Ti (3 at 2.90, 3 at 3.05 and 6 at 3.08 Å) [TiN₆ octahedron]", "Sn": "6 Ti (3 at 2.93 and 3 at 2.94 Å) and 6 Sn at 3.08 Å [anticuboctahedron]", "C1 and C2": "6 Ti at 2.07 to 2.23 Å", "N1": "6 Ti at 2.17 Å", "N2": "6 Ti (3 at 2.10 and 3 at 2.13 Å)"}, "lowest_mixture_of_other_formulas": [{"formula": "Ti6CN5", "space_group": "C2/m", "share_of_atoms": 0.45, "formation_energy_eV_per_atom": -1.805, "structure_is_from": "Alexandria"}, {"formula": "Ti2SnC", "space_group": "P6_3/mmc", "share_of_atoms": 0.4, "formation_energy_eV_per_atom": -0.8, "structure_is_from": "the Materials Project"}, {"formula": "Ti3SnC2", "space_group": "P6_3/mmc", "share_of_atoms": 0.15, "formation_energy_eV_per_atom": -0.892, "structure_is_from": "the Materials Project"}], "energy_above_that_mixture_meV_per_atom": 39}, "structure": {"cell": {"a": 3.082, "c": 23.589}, "sites": [["Ti", "2c", 0, 0, 0.1526], ["Ti", "2c", 0, 0, 0.3507], ["Ti", "2d", "1/3", "2/3", 0.0508], ["Ti", "2d", "1/3", "2/3", 0.4476], ["Sn", "2d", "1/3", "2/3", 0.2518], ["C", "1a", 0, 0, 0], ["C", "2d", "1/3", "2/3", 0.8925], ["N", "1b", 0, 0, 0.5], ["N", "2d", "1/3", "2/3", 0.6023]], "relaxed_in": "r²SCAN", "before_relaxation": {"source": "a calculated one from the Open Quantum Materials Database", "space_group": "P-3m1", "cell": {"a": 3.087, "c": 23.631}, "sites": [["Ti", "2c", 0, 0, 0.1526], ["Ti", "2c", 0, 0, 0.3506], ["Ti", "2d", "1/3", "2/3", 0.0509], ["Ti", "2d", "1/3", "2/3", 0.4477], ["Sn", "2d", "1/3", "2/3", 0.2516], ["C", "1a", 0, 0, 0], ["C", "2d", "1/3", "2/3", 0.893], ["N", "1b", 0, 0, 0.5], ["N", "2d", "1/3", "2/3", 0.6027]]}}, "notes_on_the_results": {"notes": ["Through its 0 to 6 C and 0 to 6 N, each Ti shares edges with 3 to 12 Ti, and corners with 6 to 9 Ti (Ti–C/N–Ti 95 to 180°). That count leaves out Sn.", "The formation energy is relative to ω-Ti (lower in r²SCAN than its usual form), grey Sn, graphite and N₂ molecules.", "No lower state came from starting with parallel or opposed spins."]}, "run_times": {"relaxation_and_ground_state": ["The learned potential PET-MAD, first guess at the structure, which DFT may not use (16 atoms): 14 s on 4 vCPUs (AMD EPYC).", "r²SCAN single point, 3 runs (16 atoms): from 9 s (225 k-points, light settings) to 13 s (64 k-points, spin-polarised) on 4 vCPUs (AMD EPYC), summing to 33 s.", "r²SCAN single point, 9 runs: from 7 s (16 atoms, 225 k-points, spin-polarised, light settings) to 33 s (32 atoms, 144 k-points, spin-polarised, light settings) on 16 vCPUs (AMD EPYC), summing to 1.9 min.", "r²SCAN relaxation (16 atoms, 288 k-points, 5 steps): 10 s on 16 vCPUs (AMD EPYC).", "r²SCAN single point with band energies (16 atoms, 338 k-points, bands at 145 k-points): 12 s on 16 vCPUs (AMD EPYC).", "r²SCAN single point with density of states (16 atoms, 144 k-points, 1,152-point k-mesh for the density of states): 12 s on 16 vCPUs (AMD EPYC).", "r²SCAN+SOC single point with density of states (16 atoms, 144 k-points, 1,152-point k-mesh for the density of states): 36 s on 16 vCPUs (AMD EPYC).", "Together these used 53 vCPU-minutes."]}}